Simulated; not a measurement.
{"formula": "Mn3Fe2Ti(PO4)6", "space_group": "P1", "property": "band gap and magnetic moments under pressure", "method": {"name": "r²SCAN+U (U = 1.7 eV on Mn, 2.5 eV on Fe and 1.4 eV on Ti), from cells of slightly less and more volume with the shape and atoms relaxed, at 0 K", "program": "dft", "known_error": "In our tests of r²SCAN on nine mostly stiff crystals without moments, the gap's dE/d ln V was on average 1.0 eV from the measured one and its dE/dP 7 meV per GPa, though a soft crystal's error per GPa can be many times that, and those tests say nothing of a magnet's slopes."}, "notes": ["The remaining notes are on the crystal's structure and ground state.", "In our tests on oxides, the gap in r²SCAN with a U missed measured ones by 0.5 eV on average, and was about as often too wide as too narrow.", "r²SCAN+U can choose the wrong magnetic order, or give one to a crystal that really has none.", "With a U, an order of the d orbitals can distort a crystal far more than it really does."], "caution": "Some of these results are doubtful; see the notes after them.", "values": {"gap_slope_with_pressure_meV_per_GPa": 0.6, "gap_slope_with_log_volume_eV": -0.08, "least_direct_gap_slope_with_log_volume_eV": null, "log_moment_slope_with_log_volume": 0.18, "hydrostatic_bulk_modulus_GPa": 131}, "structure": {"cell": {"a": 8.26, "b": 8.45, "c": 8.547, "alpha": 119.59, "beta": 118.65, "gamma": 90.03}, "sites": [["Mn", "1a", 0, 0, 0], ["Mn", "1a", 0.1453, 0.7113, 0.4228], ["Mn", "1a", 0.6409, 0.2084, 0.414], ["Fe", "1a", 0.0731, 0.3537, 0.7048], ["Fe", "1a", 0.5725, 0.8546, 0.7066], ["Ti", "1a", 0.504, 0.4947, 0.9942], ["P", "1a", 0.3163, 0.0953, 0.9054], ["P", "1a", 0.3195, 0.3983, 0.501], ["P", "1a", 0.3185, 0.8142, 0.207], ["P", "1a", 0.8125, 0.5974, 0.4882], ["P", "1a", 0.8262, 0.8973, 0.2127], ["P", "1a", 0.842, 0.3207, 0.9301], ["O", "1a", 0.0043, 0.67, 0.5231], ["O", "1a", 0.0103, 0.8579, 0.3335], ["O", "1a", 0.0136, 0.4803, 0.1535], ["O", "1a", 0.1291, 0.0383, 0.8833], ["O", "1a", 0.1347, 0.846, 0.078], ["O", "1a", 0.1382, 0.2441, 0.2992], ["O", "1a", 0.3058, 0.2624, 0.8739], ["O", "1a", 0.3111, 0.4301, 0.6929], ["O", "1a", 0.3118, 0.6167, 0.0404], ["O", "1a", 0.3304, 0.9309, 0.7183], ["O", "1a", 0.3309, 0.7952, 0.385], ["O", "1a", 0.335, 0.5961, 0.5267], ["O", "1a", 0.4992, 0.1442, 0.1083], ["O", "1a", 0.5029, 0.9745, 0.3332], ["O", "1a", 0.5083, 0.3635, 0.5252], ["O", "1a", 0.6425, 0.5219, 0.2586], ["O", "1a", 0.6451, 0.7384, 0.1024], ["O", "1a", 0.6508, 0.3636, 0.8932], ["O", "1a", 0.7719, 0.7525, 0.6448], ["O", "1a", 0.8058, 0.9062, 0.0283], ["O", "1a", 0.8127, 0.1253, 0.9028], ["O", "1a", 0.8345, 0.4328, 0.5217], ["O", "1a", 0.8392, 0.0923, 0.3873], ["O", "1a", 0.8748, 0.3054, 0.7632]], "relaxed_in": "r²SCAN+U (U = 1.7 eV on Mn, 2.5 eV on Fe and 1.4 eV on Ti)", "starting_structure": "a calculated one from the Alexandria database"}, "ground_state": {"method": "r²SCAN+U", "program": "dft", "energy_above_hull_meV_per_atom": 66, "band_gap_eV": 0.55, "magnetic_order": "ferrimagnetic", "kind_of_order_is_decided_in_this_method": false}, "notes_on_the_results": {"notes": ["With 2% less and more volume (steps of 0.02 in ln V), and the shape and atoms relaxed, in the same magnetic order, the pressure changes by +2.75 and −2.47 GPa, which is a bulk modulus of 131 GPa. Each 1% of volume changes a by 0.26%, b by 0.26% and c by 0.29%, and the angles too.", "The r²SCAN+U gap changes by +4 meV when squeezed and by +1 meV when stretched, so dE/d ln V is −0.08 eV and dE/dP is 0.6 meV per GPa. The two sides differ, so that slope is rough.", "The least direct gap changes by −17 meV when squeezed and by +4 meV when stretched. Those make no single slope. The squeezed side alone gives a dE/d ln V of 0.83 eV and the stretched side 0.19, and neither counts as a result.", "The integral of the spin density's size, which is 0.55 μB per atom, changes by −0.34% when squeezed and by +0.39% when stretched, so d ln m/d ln V is 0.18. The net moment doesn't change.", "A slope of under 1 eV in the volume is within the method's error, so even its sign is unsure.", "The remaining notes are on the crystal's structure and ground state.", "The crystal's relaxation began in space group R3 with 36 atoms in the primitive cell, and didn't keep that symmetry.", "The magnetic order is undecided, since the lowest states are too close to rank with confidence."]}, "run_times": {"this_property": ["r²SCAN+U relaxation in a fixed cell, 9 runs (36 atoms, 5×5×5 k-mesh, spin-polarised): from 6.0 min (5 steps) to 23 min (10 steps) on 16 vCPUs, summing to 1.7 h.", "r²SCAN+U single point with band energies, 3 runs (36 atoms, 5×5×5 k-mesh, bands at 51 k-points, spin-polarised): 2.0 to 5.6 min each on 16 vCPUs, summing to 13 min.", "Together these used 30 vCPU-hours."]}}